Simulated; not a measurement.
{"formula": "Lu2Mo3O12", "space_group": "Pbcn", "property": "relaxed structure and formation energy", "method": {"name": "r²SCAN", "program": "dft", "known_error": "On oxides and halides in our tests, it missed measured formation enthalpies by 0.07 eV per atom and volumes by 1% on average. Its competing phases and elements may have used one too. Put on one zero, their energies agreed within 0.13 meV per atom in nine of ten, but about one magnetic run in fifty ended in another state."}, "notes": ["A learned potential took the relaxation's first steps, and DFT finished it. No distortion of lower symmetry was looked for, except any that an order of spins or orbitals brings, so the crystal may be unstable against one.", "The hull is built from a list of measured and predicted phases of these elements, in the same method. Most of those were relaxed by a learned potential and then loosely by DFT, which in a few left the potential's cell as it was.", "In our tests the cohesive energies of 22 transition metals missed by 0.4 eV per atom on average, and a compound carries its elements' errors in proportion.", "A label such as Mo1 counts that element's sites, in the structure's order.", "The formation energy is relative to hcp Lu (ferromagnetic in r²SCAN, unlike the real metal; the moments lower that metal by about 25 meV per Lu atom), bcc Mo and O₂ molecules.", "The relaxed crystal is itself among the listed phases, one from the Materials Project.", "In a wide-gap oxide of Ti, V, Nb, Ta, Mo or W, the gap in r²SCAN is typically 0 to 15% below the measured edge of absorption, by our tests."], "values": {"formation_energy_eV_per_atom": -2.704, "energy_above_hull_meV_per_atom": 0, "cohesive_energy_eV_per_atom": 6.21, "band_gap_eV": 4.4, "gap_is_direct": false, "least_direct_gap_eV": 4.42, "density_g_per_cm3": 4.06, "volume_Å3_per_atom": 19.94, "magnetic_order": "none", "dimensions_of_bonding": 3, "is_polar": false, "nearest_neighbours_Å": {"Mo–O": 1.76, "Lu–O": 2.18}, "neighbours": {"Lu": "6 O at 2.18 to 2.21 Å [LuO₆ octahedron, angles 87 to 95°]", "Mo1 and Mo2": "4 O at 1.76 Å [MoO₄ tetrahedron]", "O1, O2, O3, O4, O5 and O6": "1 Mo at 1.76 Å and 1 Lu at 2.18 to 2.21 Å"}, "shortest_distances_of_other_pairs_Å": {"Lu–Mo": 3.78}, "lowest_mixture_of_other_formulas": [{"formula": "Lu2Mo4O15", "space_group": "P2_1/c", "share_of_atoms": 0.824, "formation_energy_eV_per_atom": -2.585, "structure_is_from": "the Materials Project"}, {"formula": "Lu2MoO6", "space_group": "C2/c", "share_of_atoms": 0.176, "formation_energy_eV_per_atom": -3.163, "structure_is_from": "the Materials Project"}], "energy_above_that_mixture_meV_per_atom": -17}, "structure": {"cell": {"a": 13.753, "b": 9.877, "c": 9.982}, "sites": [["Lu", "8d", 0.1183, 0.2492, 0.0338], ["Mo", "4c", 0, 0.974, 0.25], ["Mo", "8d", 0.1439, 0.3939, 0.383], ["O", "8d", 0.0312, 0.3221, 0.4268], ["O", "8d", 0.0602, 0.1286, 0.8682], ["O", "8d", 0.0858, 0.0778, 0.1684], ["O", "8d", 0.1399, 0.4298, 0.9102], ["O", "8d", 0.1668, 0.3616, 0.2122], ["O", "8d", 0.2364, 0.3216, 0.4826]], "relaxed_in": "r²SCAN", "before_relaxation": {"source": "a calculated one from the Materials Project", "space_group": "Pbcn", "cell": {"a": 13.627, "b": 9.82, "c": 9.913}, "sites": [["Lu", "8d", 0.1189, 0.2492, 0.0338], ["Mo", "4c", 0, 0.9736, 0.25], ["Mo", "8d", 0.144, 0.3953, 0.3824], ["O", "8d", 0.0296, 0.3249, 0.4258], ["O", "8d", 0.0613, 0.1295, 0.8681], ["O", "8d", 0.086, 0.0777, 0.1667], ["O", "8d", 0.1412, 0.4273, 0.9079], ["O", "8d", 0.1682, 0.3611, 0.2112], ["O", "8d", 0.2358, 0.3225, 0.4845]]}}, "notes_on_the_results": {"notes": ["Through its 6 O, Lu shares corners with 6 Mo. Through its 4 O, each Mo shares corners with 4 Lu.", "Another structure of this formula, one built by analogy with a form of Sm₂Mo₃O₁₂, in space group C2/c, lies 8 meV per atom above the crystal.", "No moments survive from a start with parallel spins.", "The band gap is indirect, from Γ to the zone-boundary point k = (0, 0.5, 0). The least direct gap lies at the zone-boundary point k = (0, 0.5, 0). Here k is in the reciprocal axes of the conventional cell."]}, "run_times": {"relaxation_and_ground_state": ["The learned potential PET-MAD, first guess at the structure, which DFT may not use (68 atoms): 23 s on 4 vCPUs (AMD EPYC).", "r²SCAN single point (68 atoms, 8 k-points, spin-polarised): 2.4 min on 4 vCPUs (AMD EPYC).", "r²SCAN single point (68 atoms, 36 k-points): 31 s on 16 vCPUs (AMD EPYC).", "r²SCAN relaxation (68 atoms, 8 k-points, 5 steps): 58 s on 4 vCPUs (Intel Xeon 6975P-C).", "r²SCAN single point with band energies (68 atoms, 8 k-points, bands at 34 k-points): 57 s on 16 vCPUs (Intel Xeon).", "r²SCAN single point with band energies, 2 runs (68 atoms, 8 k-points): 70 s (bands at 16 k-points) and 73 s (bands at 13 k-points) on 4 vCPUs (AMD EPYC 9R45).", "Together these used 48 vCPU-minutes."]}}